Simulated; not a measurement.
{"formula": "MnNi3", "space_group": "C2/m", "property": "plasma frequency and Fermi velocity", "method": {"name": "r²SCAN", "program": "The DFT code and BoltzTraP2 26.3.1", "known_error": "In our tests on 28 metals, its plasma frequencies missed the measured ones by 13% in the median and were mostly too high, most of all in the magnets Fe and FeSn, at 1.7 and 2.6 times the measured."}, "notes": ["BoltzTraP2 interpolated the bands from 1352 irreducible k-points. The sums over the Fermi surface are at 300 K, without spin–orbit coupling. The plasma frequency is Drude's, unscreened. All electrons are taken to have one mean free path λ, which isn't calculated. Correlations that make electrons heavier are left out.", "These are the figures of the magnetic order that is given, and can change much with that order.", "The remaining notes are on the crystal's structure and ground state.", "r²SCAN can give a metal moments that are too large, or that the real one lacks, and can choose the wrong order."], "structure": {"cell": {"a": 8.311, "b": 2.582, "c": 4.306, "beta": 101.39}, "sites": [["Mn", "2a", 0, 0, 0], ["Ni", "2d", 0, 0.5, 0.5], ["Ni", "4i", 0.2478, 0, 0.7373]], "relaxed_in": "r²SCAN", "starting_structure": "a calculated one from the Alexandria database"}, "values": {"plasma_frequency_eV": 5.83, "rms_fermi_velocity_1e5_m_per_s": 4.41, "resistivity_times_mean_free_path_1e-16_ohm_m2": 8.34, "lowest_plasma_frequency_eV": 5.2, "highest_plasma_frequency_eV": 6.54, "resistivity_times_mean_free_path_along_best_axis_1e-16_ohm_m2": 5.85, "resistivity_times_mean_free_path_along_worst_axis_1e-16_ohm_m2": 12.9, "spin_polarisation_of_current_percent": 58}, "ground_state": {"method": "r²SCAN", "program": "dft", "energy_above_hull_meV_per_atom": 108, "magnetic_order": "ferromagnetic"}, "notes_on_the_results": {"notes": ["The plasma frequency is 6.54 eV along b, 5.65 at 9° from c and 5.20 at 9° from the normal to the bc plane, with a root mean square of 5.83.", "The resistivity times λ is 5.85 × 10⁻¹⁶ Ω m² along b, 8.99 at 4° from c and 12.9 at 4° from the normal to the bc plane, with a harmonic mean of 8.34.", "The mean plasma frequency is 5.17 eV for the majority spin and 2.68 eV for the minority spin, which add in squares. In these sums the two spins have 0.15 and 0.61 states per eV and atom, with root-mean-square velocities of 8.73 and 2.27 × 10⁵ m/s. With one relaxation time, the current's spin polarisation is 58%, in favour of the majority spin.", "The remaining notes are on the crystal's structure and ground state.", "The crystal lies 108 meV per atom above another structure of this formula, a measured one (COD 1523338) in space group Pm-3m."]}, "run_times": {"this_property": ["r²SCAN single point with band energies, 4 runs (4 atoms, 5,120 k-points, spin-polarised): from 17 s (bands at 320 k-points) to 64 s (bands at 676 k-points) on 16 vCPUs, summing to 2.5 min.", "BoltzTraP2, band interpolation and Boltzmann transport, 2 runs (4 atoms, 10 bands): 17 s (457 irreducible k-points) and 21 s (1,352 irreducible k-points) on 4 vCPUs (Intel Xeon).", "Together these used 42 vCPU-minutes."]}}